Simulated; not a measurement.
{"material": "Li(110) on Al₂O₃(11−20) (corundum structure)", "family": "metal films on ceramics with which they would react", "design": {"metal": "Li(110)", "substrate": "Al2O3(11-20)"}, "interface": "Li(110) on Al₂O₃(11−20) (corundum structure)", "metal_structure": "bcc", "model": "A clean film on a clean face, at 0 K. It is strained to a common cell with at least six of its atoms to a layer, and never to a smaller one or a multiple of that, even where the two lattices match, so it usually meets the face at many different sites. The work of adhesion is the work to part them, or twice the metal's surface energy if that is less. The contact angle follows from it by the Young–Dupré equation.", "method": "r²SCAN+rVV10 with PAW at 450 eV, in the DFT code. The learned potential PET-MAD searched for the face's reconstruction and the film's placing, and DFT relaxed the lowest that it found, with the ceramic's lower half held and the film's outer layers rigid. There is no dipole correction. Each material's crystal and surface energy, and an insulator's band edges, were calculated once beforehand, and aren't among this design's timed runs.", "check_against_measurements": {"summary": "This method failed its check. On 45 pairs that would react, changes in the work of adhesion were 1.3 J/m² from those of liquid drops, mostly read at second hand, where 0.45 was allowed and predicting none gives 0.94. Under half of the large changes had the right sign. The drops' works were divided by 0.78, for temperature. A real drop lies on the products of its reaction, while this film lies on the unreacted crystal. The angle was not scored, and the height and any barrier are unchecked.", "properties": {}}, "caution": "Some of these results are doubtful; see the notes after them.", "work_of_adhesion_J_per_m2": 1.1, "work_to_part_J_per_m2": 1.37, "work_to_part_before_sides_relax_J_per_m2": 2.6, "work_to_part_by_PET_MAD_J_per_m2": 1.26, "given_back_as_sides_relax_J_per_m2": {"film": 0.22, "ceramic": 1.0}, "contact_angle_degrees": 0, "metal_surface_energy_J_per_m2": 0.55, "ceramic_surface_energy_mean_of_both_faces_J_per_m2": 2.51, "first_layer_above_highest_ceramic_atom_angstrom": 1.5, "first_layer_to_nearest_ceramic_atom": {"Li–O": {"least_angstrom": 1.83, "mean_angstrom": 2.02, "film_atoms": 12, "film_atoms_near_the_least": 11, "near_means_within_angstrom": 0.35}, "Li–Al": {"least_angstrom": 2.57, "mean_angstrom": 2.81, "film_atoms": 12, "film_atoms_near_the_least": 9, "near_means_within_angstrom": 0.35}}, "in_the_top_angstrom_of_a_cell_of_the_bare_face": "3 O and 4 Al", "area_angstrom2": 106.8, "film_principal_strains": [0.0396, 0.0027], "angle_as_laid_between_film_shortest_in_plane_bond_and_face_shortest_repeat_degrees": 22.0, "k_mesh": [3, 2, 1], "electron_barrier_with_HSE06_edges_eV": 2.55, "ceramic_HSE06_gap_on_its_mesh_eV": 8.16, "barrier_range_over_the_middle_atoms_eV": 0.44, "barrier_definition": "The bulk's HSE06 conduction edge, lined up on the electrostatic potential at the slab's middle atoms, less the slab's r²SCAN+rVV10 Fermi level. The range is the span of those atoms' line-ups. That span is between single sites of a thin, relaxed slab, and isn't the mean's error. In 173 test designs the innermost atoms alone moved the mean by at most about 0.25 eV.", "bulk_HSE06_and_r2SCAN_edges_seconds_on_16_CPUs": 27, "structure_relaxed_by_PET_MAD": {"cell_angstrom": [[-7.506, -5.094, 0.0], [5.945, -10.188, 0.0], [0.0, 0.0, 29.028]], "elements": ["O", "O", "O", "O", "O", "O", "O", "O", "O", "Al", "Al", "Al", "Al", "Al", "Al", "Al", "Al", "Al", "Al", "Al", "Al", "O", "O", "O", "O", "O", "O", "O", "O", "O", "O", "O", "O", "O", "O", "O", "O", "O", "O", "Al", "Al", "Al", "Al", "Al", "Al", "Al", "Al", "Al", "Al", "Al", "Al", "O", "O", "O", "O", "O", "O", "O", "O", "O", "O", "O", "O", "O", "O", "O", "O", "O", "O", "Al", "Al", "Al", "Al", "Al", "Al", "Al", "Al", "Al", "Al", "Al", "Al", "O", "O", "O", "O", "O", "O", "O", "O", "O", "O", "O", "O", "O", "O", "O", "O", "O", "O", "Al", "Al", "Al", "Al", "Al", "Al", "Al", "Al", "Al", "Al", "Al", "Al", "O", "O", "O", "O", "O", "O", "O", "O", "O", "Li", "Li", "Li", "Li", "Li", "Li", "Li", "Li", "Li", "Li", "Li", "Li", "Li", "Li", "Li", "Li", "Li", "Li", "Li", "Li", "Li", "Li", "Li", "Li", "Li", "Li", "Li", "Li", "Li", "Li", "Li", "Li", "Li", "Li", "Li", "Li", "Li", "Li", "Li", "Li", "Li", "Li", "Li", "Li", "Li", "Li", "Li", "Li"], "positions_angstrom": [[-2.789, -10.191, 5.5], [-2.269, -5.097, 5.5], [4.196, -10.191, 5.5], [-5.044, -8.379, 5.752], [-4.524, -3.286, 5.752], [1.941, -8.379, 5.752], [0.51, -1.809, 5.753], [-0.531, -11.997, 5.753], [-0.011, -6.903, 5.753], [-3.434, -8.861, 6.387], [-2.913, -3.767, 6.387], [3.552, -8.861, 6.387], [-1.623, -6.426, 6.388], [-1.103, -1.332, 6.388], [-2.144, -11.52, 6.388], [-5.259, -6.702, 6.476], [1.206, -11.796, 6.476], [1.727, -6.702, 6.476], [0.724, -3.488, 6.475], [-0.317, -13.676, 6.475], [0.204, -8.582, 6.475], [-1.558, -8.411, 7.044], [-1.038, -3.317, 7.044], [-2.079, -13.505, 7.044], [-3.499, -6.872, 7.046], [2.967, -11.966, 7.046], [3.487, -6.872, 7.046], [1.225, -5.094, 7.277], [-5.76, -5.094, 7.277], [0.705, -10.188, 7.277], [1.485, -2.548, 7.971], [0.444, -12.735, 7.971], [0.965, -7.641, 7.971], [-1.271, -5.855, 8.097], [-0.75, -0.761, 8.097], [-1.791, -10.949, 8.097], [-3.785, -9.427, 8.097], [-3.264, -4.333, 8.097], [3.201, -9.427, 8.097], [-6.594, -6.115, 8.82], [-0.129, -11.209, 8.82], [0.392, -6.115, 8.82], [2.059, -4.073, 8.821], [-4.927, -4.073, 8.821], [1.538, -9.167, 8.821], [-1.98, -9.124, 8.76], [-1.46, -4.03, 8.76], [5.006, -9.124, 8.76], [-3.076, -6.158, 8.76], [3.39, -11.252, 8.76], [-3.596, -11.252, 8.76], [0.235, -4.314, 9.521], [-0.806, -14.501, 9.521], [-0.285, -9.407, 9.521], [-4.77, -5.874, 9.521], [1.696, -10.968, 9.521], [2.216, -5.874, 9.521], [-2.527, -7.641, 9.713], [-2.007, -2.547, 9.713], [4.458, -7.641, 9.713], [-2.782, -10.184, 10.298], [-2.281, -5.103, 10.292], [4.198, -10.19, 10.277], [-5.033, -8.437, 10.494], [-4.517, -3.343, 10.496], [1.951, -8.416, 10.475], [0.499, -1.763, 10.479], [-0.538, -11.94, 10.493], [-0.017, -6.849, 10.497], [-3.35, -8.703, 11.206], [-2.839, -3.613, 11.195], [3.651, -8.682, 11.152], [-1.72, -6.599, 11.177], [-1.2, -1.503, 11.164], [-2.212, -11.67, 11.202], [-5.218, -6.595, 11.166], [1.244, -11.698, 11.205], [1.791, -6.606, 11.146], [0.68, -3.585, 11.178], [-0.358, -13.776, 11.197], [0.153, -8.692, 11.164], [-1.528, -8.408, 11.899], [-1.01, -3.347, 11.878], [-2.041, -13.465, 11.912], [-3.542, -6.895, 11.905], [2.934, -12.009, 11.925], [3.461, -6.84, 11.867], [1.242, -5.091, 12.105], [-5.776, -5.087, 12.108], [0.729, -10.194, 12.083], [1.441, -2.544, 12.698], [0.444, -12.731, 12.721], [0.974, -7.665, 12.718], [-1.3, -5.904, 12.905], [-0.814, -0.814, 12.872], [-1.85, -10.947, 12.979], [-3.74, -9.404, 12.985], [-3.207, -4.347, 12.972], [3.256, -9.342, 12.835], [-6.547, -6.032, 13.512], [-0.186, -11.36, 13.852], [0.482, -6.081, 13.473], [2.024, -4.002, 13.71], [-4.941, -3.964, 13.792], [1.504, -9.298, 13.472], [-1.861, -9.017, 13.565], [-1.408, -4.032, 13.489], [4.955, -8.972, 13.538], [-3.183, -6.253, 13.548], [3.45, -11.445, 13.565], [-3.678, -11.278, 13.492], [0.121, -4.5, 14.396], [-1.079, -14.671, 14.416], [-0.248, -9.458, 14.318], [-4.776, -5.799, 14.33], [2.05, -10.756, 14.461], [2.209, -5.871, 14.352], [-2.477, -7.603, 14.564], [-1.822, -2.625, 14.535], [4.298, -7.593, 14.528], [-10.343, -8.234, 15.996], [-7.713, -8.033, 15.618], [-12.247, -10.572, 16.177], [-8.943, -12.051, 16.013], [-6.199, -10.163, 15.966], [-11.297, -13.287, 15.862], [-7.775, -14.863, 16.165], [-4.766, -12.402, 15.634], [-2.158, -12.153, 15.967], [-7.023, -17.771, 16.442], [-4.961, -15.555, 16.232], [-1.53, -14.958, 16.206], [-11.298, -8.339, 18.719], [-8.837, -6.589, 18.518], [-6.309, -4.732, 18.794], [-10.64, -11.324, 18.649], [-8.131, -9.775, 18.51], [-5.759, -7.783, 18.326], [-9.39, -14.029, 18.63], [-6.733, -12.556, 18.339], [-4.36, -10.595, 18.489], [-8.722, -17.046, 18.711], [-6.19, -15.568, 18.802], [-3.648, -13.752, 18.524], [-9.586, -8.855, 21.071], [-7.084, -7.157, 21.071], [-12.088, -10.553, 21.071], [-8.726, -11.826, 21.071], [-6.224, -10.128, 21.071], [-11.228, -13.524, 21.071], [-7.865, -14.798, 21.071], [-5.363, -13.1, 21.071], [-2.861, -11.402, 21.071], [-7.004, -17.769, 21.071], [-4.502, -16.071, 21.071], [-2.0, -14.373, 21.071], [-11.268, -8.218, 23.528], [-8.766, -6.52, 23.528], [-6.263, -4.822, 23.528], [-10.407, -11.19, 23.528], [-7.905, -9.492, 23.528], [-5.403, -7.794, 23.528], [-9.546, -14.161, 23.528], [-7.044, -12.463, 23.528], [-4.542, -10.765, 23.528], [-8.686, -17.132, 23.528], [-6.184, -15.434, 23.528], [-3.682, -13.736, 23.528]]}, "structure_relaxed_by_DFT": {"cell_angstrom": [[-7.506, -5.094, 0.0], [5.945, -10.188, 0.0], [0.0, 0.0, 29.028]], "elements": ["O", "O", "O", "O", "O", "O", "O", "O", "O", "Al", "Al", "Al", "Al", "Al", "Al", "Al", "Al", "Al", "Al", "Al", "Al", "O", "O", "O", "O", "O", "O", "O", "O", "O", "O", "O", "O", "O", "O", "O", "O", "O", "O", "Al", "Al", "Al", "Al", "Al", "Al", "Al", "Al", "Al", "Al", "Al", "Al", "O", "O", "O", "O", "O", "O", "O", "O", "O", "O", "O", "O", "O", "O", "O", "O", "O", "O", "Al", "Al", "Al", "Al", "Al", "Al", "Al", "Al", "Al", "Al", "Al", "Al", "O", "O", "O", "O", "O", "O", "O", "O", "O", "O", "O", "O", "O", "O", "O", "O", "O", "O", "Al", "Al", "Al", "Al", "Al", "Al", "Al", "Al", "Al", "Al", "Al", "Al", "O", "O", "O", "O", "O", "O", "O", "O", "O", "Li", "Li", "Li", "Li", "Li", "Li", "Li", "Li", "Li", "Li", "Li", "Li", "Li", "Li", "Li", "Li", "Li", "Li", "Li", "Li", "Li", "Li", "Li", "Li", "Li", "Li", "Li", "Li", "Li", "Li", "Li", "Li", "Li", "Li", "Li", "Li", "Li", "Li", "Li", "Li", "Li", "Li", "Li", "Li", "Li", "Li", "Li", "Li"], "positions_angstrom": [[-2.789, -10.191, 5.5], [-2.269, -5.097, 5.5], [4.196, -10.191, 5.5], [-5.044, -8.379, 5.752], [-4.524, -3.286, 5.752], [1.941, -8.379, 5.752], [0.51, -1.809, 5.753], [-0.531, -11.997, 5.753], [-0.011, -6.903, 5.753], [-3.434, -8.861, 6.387], [-2.913, -3.767, 6.387], [3.552, -8.861, 6.387], [-1.623, -6.426, 6.388], [-1.103, -1.332, 6.388], [-2.144, -11.52, 6.388], [-5.259, -6.702, 6.476], [1.206, -11.796, 6.476], [1.727, -6.702, 6.476], [0.724, -3.488, 6.475], [-0.317, -13.676, 6.475], [0.204, -8.582, 6.475], [-1.558, -8.411, 7.044], [-1.038, -3.317, 7.044], [-2.079, -13.505, 7.044], [-3.499, -6.872, 7.046], [2.967, -11.966, 7.046], [3.487, -6.872, 7.046], [1.225, -5.094, 7.277], [-5.76, -5.094, 7.277], [0.705, -10.188, 7.277], [1.485, -2.548, 7.971], [0.444, -12.735, 7.971], [0.965, -7.641, 7.971], [-1.271, -5.855, 8.097], [-0.75, -0.761, 8.097], [-1.791, -10.949, 8.097], [-3.785, -9.427, 8.097], [-3.264, -4.333, 8.097], [3.201, -9.427, 8.097], [-6.594, -6.115, 8.82], [-0.129, -11.209, 8.82], [0.392, -6.115, 8.82], [2.059, -4.073, 8.821], [-4.927, -4.073, 8.821], [1.538, -9.167, 8.821], [-1.98, -9.124, 8.76], [-1.46, -4.03, 8.76], [5.006, -9.124, 8.76], [-3.076, -6.158, 8.76], [3.39, -11.252, 8.76], [-3.596, -11.252, 8.76], [0.235, -4.314, 9.521], [-0.806, -14.501, 9.521], [-0.285, -9.407, 9.521], [-4.77, -5.874, 9.521], [1.696, -10.968, 9.521], [2.216, -5.874, 9.521], [-2.527, -7.641, 9.713], [-2.007, -2.547, 9.713], [4.458, -7.641, 9.713], [-2.782, -10.181, 10.279], [-2.278, -5.102, 10.274], [4.2, -10.189, 10.257], [-5.027, -8.435, 10.481], [-4.511, -3.337, 10.484], [1.963, -8.401, 10.446], [0.494, -1.793, 10.441], [-0.541, -11.942, 10.485], [-0.027, -6.862, 10.47], [-3.354, -8.704, 11.215], [-2.836, -3.613, 11.199], [3.653, -8.681, 11.155], [-1.715, -6.594, 11.188], [-1.187, -1.511, 11.153], [-2.212, -11.663, 11.212], [-5.228, -6.601, 11.164], [1.241, -11.696, 11.222], [1.787, -6.609, 11.149], [0.692, -3.597, 11.194], [-0.348, -13.777, 11.223], [0.16, -8.683, 11.166], [-1.529, -8.407, 11.886], [-1.006, -3.354, 11.854], [-2.042, -13.456, 11.918], [-3.539, -6.882, 11.89], [2.934, -12.01, 11.916], [3.46, -6.833, 11.852], [1.227, -5.113, 12.056], [-5.828, -5.116, 12.013], [0.767, -10.168, 12.024], [1.446, -2.525, 12.696], [0.446, -12.734, 12.736], [0.98, -7.664, 12.697], [-1.286, -5.896, 12.898], [-0.806, -0.835, 12.813], [-1.867, -10.942, 12.95], [-3.756, -9.388, 12.961], [-3.179, -4.332, 12.947], [3.258, -9.336, 12.823], [-6.537, -5.939, 13.457], [-0.312, -11.438, 13.954], [0.514, -6.057, 13.468], [2.038, -3.896, 13.83], [-4.732, -3.81, 13.98], [1.486, -9.332, 13.458], [-1.861, -9.026, 13.553], [-1.381, -4.025, 13.482], [4.919, -8.932, 13.558], [-3.198, -6.231, 13.54], [3.483, -11.425, 13.551], [-3.713, -11.237, 13.482], [0.162, -4.448, 14.345], [-1.248, -14.757, 14.484], [-0.24, -9.506, 14.263], [-4.81, -5.729, 14.253], [2.123, -10.716, 14.47], [2.194, -5.85, 14.33], [-2.492, -7.603, 14.517], [-1.796, -2.612, 14.506], [4.27, -7.546, 14.506], [-10.316, -8.25, 15.988], [-7.714, -8.034, 15.621], [-12.274, -10.605, 16.134], [-8.991, -12.011, 16.002], [-6.213, -10.176, 15.981], [-11.228, -13.359, 15.909], [-7.793, -14.821, 16.14], [-4.775, -12.377, 15.64], [-2.204, -12.106, 15.973], [-7.047, -17.811, 16.296], [-4.974, -15.555, 16.235], [-1.655, -14.998, 16.248], [-11.34, -8.328, 18.648], [-8.844, -6.591, 18.495], [-6.316, -4.781, 18.748], [-10.613, -11.299, 18.582], [-8.16, -9.744, 18.456], [-5.716, -7.804, 18.22], [-9.456, -14.084, 18.565], [-6.814, -12.545, 18.259], [-4.367, -10.657, 18.464], [-8.712, -17.083, 18.636], [-6.216, -15.554, 18.744], [-3.689, -13.775, 18.477], [-9.606, -8.861, 20.974], [-7.104, -7.163, 20.974], [-12.108, -10.559, 20.974], [-8.745, -11.832, 20.974], [-6.243, -10.134, 20.974], [-11.248, -13.53, 20.974], [-7.885, -14.804, 20.974], [-5.383, -13.106, 20.974], [-2.88, -11.408, 20.974], [-7.024, -17.775, 20.974], [-4.522, -16.077, 20.974], [-2.02, -14.379, 20.974], [-11.287, -8.224, 23.431], [-8.785, -6.526, 23.431], [-6.283, -4.828, 23.431], [-10.427, -11.196, 23.431], [-7.925, -9.498, 23.431], [-5.422, -7.8, 23.431], [-9.566, -14.167, 23.431], [-7.064, -12.469, 23.431], [-4.562, -10.771, 23.431], [-8.706, -17.139, 23.431], [-6.204, -15.441, 23.431], [-3.701, -13.743, 23.431]]}, "work_of_adhesion_is_capped": "The calculated work to part is larger than the metal's own work of cohesion, so the work of adhesion is the latter. The work to part is the interface's, and a margin of under about 0.1 J/m² doesn't settle which would break first.", "notes_on_the_results": {"warnings": ["The first layer's atoms have moved sideways against one another by 0.6 Å in rms, so that layer has turned or rearranged under the rest of the film, and the results are for that structure. In PET-MAD this placing takes 1.26 J/m² to part, against a median of 1.26 for all 16.", "By PET-MAD's energies of known phases, these two would react, by 0.21 eV an atom. This is their contact before any new phase has grown."]}, "run_times": ["search of a film's placings with PET-MAD (168 atoms): 162 s on 16 vCPUs (AMD EPYC).", "r²SCAN+rVV10 relaxation of a slab, 5 runs (48 to 168 atoms): 32 to 1,031 s each on 16 vCPUs (Intel Xeon).", "r²SCAN+rVV10 levels of a slab (168 atoms): 86 s on 16 vCPUs (Intel Xeon)."]}